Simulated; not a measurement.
{"formula": "Rb2NdPuO6", "space_group": "Fm-3m", "property": "refractive index and optical absorption", "method": {"name": "r²SCAN by independent particles, moved to HSE06's gap, without excitons, local fields, phonons or spin–orbit coupling", "program": "our DFT code", "known_error": "We have no test on magnets or with 4f electrons held in the core, and in our tests on 54 other crystals with direct gaps over 1.2 eV, it missed the refractive index measured below the gap by 3% on average."}, "notes": ["Spin–orbit coupling, which is left out, splits a partly filled f shell, and may change the gap and this spectrum markedly.", "The onsets share the error of HSE06's gap. We have no test on such magnets, and in our tests on four magnetic dioxides of actinides HSE06 missed the measured gap by 0.3 eV on average.", "The remaining notes are on the crystal's structure and ground state.", "Nd is calculated as trivalent, with its 4f electrons held in the core, so their moment and levels are left out. Its PAW file is pslibrary's, regenerated with an added f projector that was set by agreement with VASP.", "A partly filled 5f shell has several states in r²SCAN, and a calculation can end in one that is up to 0.1 eV per atom above the lowest, with another gap and another ranking of the magnetic orders.", "r²SCAN puts the filled 5f levels of plutonium too high and the empty ones too low, so the real gap may be much wider than r²SCAN's, as it was by 1.5 to 2 eV in our tests of three dioxides.", "With spin–orbit coupling a gap in r²SCAN is usually too narrow, so it needn't be nearer the real one than the gap without.", "The ground state's values with spin–orbit coupling are our DFT code's without it, plus the changes that VASP finds in r²SCAN, since our DFT code can't add it with our PAW files that hold 4f electrons in the core.", "r²SCAN can choose the wrong magnetic order, or give one to a crystal that really has none."], "caution": "Some of these results are doubtful; see the notes after them.", "values": {"refractive_index_at_long_wavelengths": 2.13, "electronic_permittivity": 4.55, "refractive_index_at_589_nm": 2.26, "abbe_number": 10, "onset_of_direct_absorption_at_1_per_μm_eV": 3.25, "onset_above_band_gap_eV": 0.02, "onset_of_direct_absorption_at_10_per_μm_eV": 3.28, "direct_absorption_at_589_nm_per_μm": 0, "efficiency_of_an_ideal_solar_cell_0.5_μm_thick_by_direct_absorption_percent": 2.5}, "structure": {"cell": {"a": 8.741}, "sites": [["Rb", "8c", 0.25, 0.25, 0.25], ["Nd", "4a", 0, 0, 0], ["Pu", "4b", 0.5, 0.5, 0.5], ["O", "24e", 0.2703, 0, 0]], "relaxed_in": "r²SCAN", "starting_structure": "a calculated one from the Alexandria database"}, "ground_state": {"method": "r²SCAN", "program": "our DFT code", "energy_above_hull_meV_per_atom": 0, "magnetic_order_without_4f_moments": "antiferromagnetic"}, "notes_on_the_results": {"notes": ["Every transition is moved up by 1.07 eV, which makes the least direct gap 3.25 eV, as in HSE06. The band gap in HSE06 is 3.23 eV, and without phonons nothing is absorbed between the two.", "The transition across r²SCAN's least direct gap is weak: its Kane energy 2|p|²/m is 0.03 eV, as a mean over polarisations. That is summed over the 2 transitions within about 0.03 eV of the lowest. The first transition at that point whose mean Kane energy is 1 eV or more lies 2.58 eV higher. But absorption is strong just above that gap, so the transition across the least direct gap doesn't describe the edge.", "Up to 10 eV, the mean ε₂, smoothed by 0.1 eV, has 6 peaks, of which the lowest in energy and the most prominent are 5.4 at 3.6 eV, 3.6 at 4.5 eV, 8.2 at 6.0 eV and 5.0 at 6.9 eV.", "In a magnet one shift for all transitions is crude, and those within an ion's own shell, which colour many such crystals, are missing. With Pu, spin–orbit coupling could lower the edge by anything from almost nothing to about 1.2 eV, and no value from this spectrum is corrected for that. If p, d or f levels of Pu form a band edge, spin–orbit coupling mixes them, which can brighten a weak or forbidden transition, though not one that parity forbids. The 4f electrons of Nd are held in the core, so every transition from or to them is missing, and the real crystal can absorb light below these onsets. r²SCAN misplaces the f levels of Pu, so the transitions from or to them are unreliable.", "The order of its spins splits polarisations that the given structure makes alike, so the spread of the onsets is unsure, and the birefringence may owe something to that order.", "The remaining notes are on the crystal's structure and ground state.", "The ground state's moments on plutonium are the spins alone, without the orbital moments that spin–orbit coupling brings. The real moments on plutonium, and their order, may be quite different, or they may vanish.", "The ground state's band edges weren't searched for again with spin–orbit coupling, so its gap with that may be too wide."]}, "run_times": {"this_property": ["Our DFT code, HSE06 single point with band energies, 2 runs (20 atoms, 25 k-points, bands at 8 k-points, spin-polarised): 6.9 to 8.1 min each on 16 vCPUs (Intel Xeon).", "Our DFT code, PBEsol+U single point, 2 runs (20 atoms, 16 k-points, spin-polarised): 13 to 14 s each on 4 vCPUs (Intel Xeon).", "Our DFT code, PBEsol+U search for the lowest filling of the orbitals (20 atoms, 16 k-points, spin-polarised, light settings): 53 s on 4 vCPUs (Intel Xeon).", "Our DFT code, r²SCAN single point with independent-particle optics, 2 runs (20 atoms, 108 k-points, spin-polarised): 16 s (1 k-point for the optics, 65 empty bands) and 4.1 min (102 empty bands, k·p interpolation between the k-points) on 16 vCPUs (Intel Xeon).", "Together these used 5.3 vCPU-hours."]}}